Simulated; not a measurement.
{"formula": "Hf2.25Ti0.75Ni20B6", "space_group": "Fm-3m", "property": "random alloy", "of": {"alloy": "(Hf1-xTix)3Ni20B6", "x": 0.25}, "method": {"name": "r²SCAN on a special quasirandom cell of 116 atoms, at 0 K and without the entropy of mixing", "program": "The DFT code, and icet 4.0 for the arrangement", "known_error": "We have no test on such alloys, and in our tests on eight alloys of two metals, the mixing energy missed the measured or fitted one by 17 meV per atom on average, and by 48 in Cu–Au."}, "notes": ["In our tests two codes' mixing energies differed by up to 1.3 meV per atom, which here would be 0.07 eV in the interaction parameter.", "Neither end member was found to have moments, and the cell was calculated without spin.", "The cell holds only 3 Ti atoms, so it is a rough stand-in for a random alloy.", "The distances are means over each shared site's 4 or 18 nearest atoms.", "Ti could take 2 kinds of site, and which it prefers wasn't sought."], "values": {"mixing_energy_meV_per_atom": 0.7, "interaction_parameter_eV_per_shared_site": 0.038, "formation_energy_eV_per_atom": -0.439, "density_g_per_cm3": 9.52, "volume_Å3_per_atom": 10.09, "volume_above_vegards_law_percent": 0.0, "mean_nearest_neighbour_distances_Å": {"Hf–Ni": 2.54, "Hf–B": 2.82, "Ti–Ni": 2.48, "Ti–B": 2.82}}, "structure": {"cell": {"a": 10.538}, "sites": [[{"Hf": 0.75, "Ti": 0.25}, "4a", 0, 0, 0], [{"Hf": 0.75, "Ti": 0.25}, "8c", 0.25, 0.25, 0.25], ["Ni", "32f", 0.3852, 0.3852, 0.3852], ["Ni", "48h", 0, 0.172, 0.172], ["B", "24e", 0.2673, 0, 0]], "relaxed_in": "r²SCAN", "starting_structure": "one between the relaxed Hf3Ni20B6 and Ti3Ni20B6, both begun in the structure of Hf3Ni20B6, which is a calculated one from the Materials Project"}, "ground_state": {"method": "r²SCAN", "program": "dft", "energy_above_hull_meV_per_atom": 1}, "notes_on_the_results": {"notes": ["The mixing energy takes the end members on the cell's own k-points, and would be 0.7 meV per atom with them on their usual meshes. In our tests on small cells of metals, the k-points left errors of up to 4 meV per atom in the mixing energy.", "The structure is the supercell's average, in Hf3Ni20B6's symmetry, and the atoms lie up to 0.07 Å from its sites. A learned potential took the relaxation's first steps, and DFT finished it.", "The formation energy is relative to hcp Hf, ω-Ti (lower in r²SCAN than its usual form), ferromagnetic fcc Ni and α-rhombohedral B."]}, "run_times": {"this_property": ["The learned potential PET-OMat, first guess at the structure, which DFT may not use, 2 runs (29 atoms): 7 to 12 s each on 4 vCPUs (AMD EPYC).", "r²SCAN single point, 6 runs (29 atoms): from 23 s (128 k-points, light settings) to 40 s (5×5×5 k-mesh, spin-polarised, light settings) on 4 vCPUs (AMD EPYC), summing to 3.3 min.", "r²SCAN single point, 7 runs: from 15 s (29 atoms, 7×7×7 k-mesh) to 76 s (58 atoms, 64 k-points, spin-polarised, light settings) on 16 vCPUs (AMD EPYC), summing to 5.1 min.", "r²SCAN relaxation, 2 runs (29 atoms, 5×5×5 k-mesh, spin-polarised, 5 steps): 24 to 30 s each on 16 vCPUs (AMD EPYC).", "r²SCAN single point with band energies (29 atoms, 6×6×6 k-mesh, bands at 47 k-points): 23 s on 16 vCPUs (AMD EPYC).", "r²SCAN single point with density of states (29 atoms, 4×4×4 k-mesh, 8×8×8 k-mesh for the density of states): 14 s on 16 vCPUs (AMD EPYC).", "r²SCAN+SOC single point with density of states (29 atoms, 4×4×4 k-mesh, 8×8×8 k-mesh for the density of states): 41 s on 16 vCPUs (AMD EPYC).", "r²SCAN single point, 6 runs (29 atoms): from 12 s (5×5×5 k-mesh, light settings) to 25 s (5×5×5 k-mesh, spin-polarised, light settings) on 4 vCPUs (AMD EPYC), summing to 1.9 min.", "r²SCAN single point, 9 runs: from 10 s (29 atoms, 7×7×7 k-mesh) to 13 min (116 atoms, 96 k-points) on 16 vCPUs (AMD EPYC), summing to 19 min.", "r²SCAN relaxation, 3 runs: from 19 s (29 atoms, 5×5×5 k-mesh, spin-polarised, 5 steps) to 9.7 min (116 atoms, 45 k-points, 4 steps) on 16 vCPUs (AMD EPYC), summing to 10 min.", "r²SCAN single point with band energies (29 atoms, 6×6×6 k-mesh, bands at 47 k-points): 16 s on 16 vCPUs (AMD EPYC).", "The learned potential PET-MAD, relaxations of the shaken end members, with the choice of their supercell (116 atoms): 51 s on 4 vCPUs (AMD EPYC).", "icet and the learned potential PET-MAD, search for a special quasirandom structure, and its relaxation to start DFT from (116 atoms): 43 s on 4 vCPUs (AMD EPYC).", "Together these used 10 vCPU-hours.", "Of these, the runs added for a random alloy's supercell (methods run: a learned potential, r²SCAN) used 10 vCPU-hours.", "A calculation may also rest on runs that weren't added for it.", "Its runs, timed or not, include those on its pure end members."]}}